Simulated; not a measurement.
{"formula": "Ni2VSn", "space_group": "C2/m", "property": "the formation energy and the cohesive energy", "method": {"name": "the RPA on formation and cohesion, starting from the crystal as relaxed in r²SCAN", "program": "VASP 6.6.1", "as_run": ["VASP calculated the energy by the RPA, with exact exchange, on r²SCAN's orbitals, for the structure that r²SCAN relaxed, and moved no atom."], "by_quantity": ["formation energy: RPA; from white Sn"], "in_general": "Exact exchange plus correlation in the random-phase approximation (RPA), on r²SCAN's orbitals, for the relaxed crystal, its elements and most free atoms, without vibrations. It takes metals and magnets. In our tests it missed 41 measured formation enthalpies by 0.05 eV per atom on average, and r²SCAN by 0.07. Twelve light insulators' cohesive energies were 0.1 to 0.4 eV per atom below the measurements in Goldzak et al. (2022). VASP gives the exchange and correlation energies. In a second check, our DFT code repeats them for the crystal and most elements, but no free atom. Our own scripts combine and extrapolate runs with several cutoffs, k-meshes, boxes and frozen cores.", "caveats": ["In our two tests on magnetic alloys the RPA was no surer than r²SCAN: both came within 0.02 eV per atom of CoPt's measured formation enthalpy, and bound FePt about 0.1 too strongly.", "The error is judged from the changes with the k-mesh and from tests against a second program. It leaves out the RPA's own error.", "The RPA's orbitals, r²SCAN's and not PBEsol's, were chosen here partly because they matched measured energies and volumes slightly better, in tests that may have included this crystal."]}, "notes": ["VASP calculated the energy by the RPA, with exact exchange, on r²SCAN's orbitals, for the structure that r²SCAN relaxed, and moved no atom.", "In our two tests on magnetic alloys the RPA was no surer than r²SCAN: both came within 0.02 eV per atom of CoPt's measured formation enthalpy, and bound FePt about 0.1 too strongly.", "The exact exchange has a correction for the frozen outer core of Sn, from separate runs with and without those shells in the valence.", "The error is judged from the changes with the k-mesh and from tests against a second program. It leaves out the RPA's own error. The calculations went as far as 32 k-points for Ni₂VSn, with reduced cutoffs on the finest mesh."], "structure": {"cell": {"a": 7.549, "b": 4.15, "c": 7.574, "beta": 113.26}, "sites": [["Ni", "4i", 0.1223, 0, 0.3716], ["Ni", "4i", 0.3746, 0, 0.1252], ["V", "4i", 0.2513, 0, 0.7503], ["Sn", "2a", 0, 0, 0], ["Sn", "2d", 0, 0.5, 0.5]], "relaxed_in": "r²SCAN", "starting_structure": "a measured one from the Crystallography Open Database"}, "values": {"formation_energy_by_the_RPA_in_eV_per_atom": "-0.18 (from white Sn)", "cohesive_energy_by_the_RPA_in_eV_per_atom": null}, "notes_on_the_results": {"notes": ["Formation energy by the RPA: −0.18 ± 0.04 eV per atom, from ferromagnetic fcc Ni (space group Fm-3m), bcc V (space group Im-3m) and white Sn (space group I4_1/amd), whose energies were found beforehand. r²SCAN makes the moments of metallic Ni too large, so the magnetic part of its energy is the RPA's on PBEsol's orbitals, which in VASP changes the metal's energy by only 0.001 eV for each Ni atom. Solid Ni, V and Sn are as r²SCAN+rVV10 relaxed them.", "r²SCAN itself gives a formation energy of −0.133 eV per atom, from grey Sn (space group Fd-3m). From the RPA's forms of the elements it would give about −0.16.", "There is no cohesive energy by the RPA, since this set-up has no energy for a free atom of V. r²SCAN itself gives a cohesive energy of 4.44 eV per atom.", "Ni₂VSn was run with spin, in the magnetic order that it was relaxed in, and r²SCAN's orbitals give it up to 1.5 μB on an atom."], "on_the_method": {"uncertainty_of_the_calculation": {"formation energy": "0.04 eV per atom"}}}, "run_times": {"this_calculation": ["Choice of k-meshes: 1 s on 4 vCPUs (AMD EPYC).", "VASP, r²SCAN ground state, 2 runs (16 atoms, spin-polarised): 1.8 min (4 k-points) and 8.9 h (1,296 k-points) on 16 vCPUs (AMD EPYC).", "VASP, RPA@r²SCAN total energy with its ground state (16 atoms, 4 k-points, 460 eV cutoff, all bands, 307 eV response cutoff, spin-polarised): 3.2 h on 32 vCPUs (Intel Xeon).", "VASP, EXX@r²SCAN energy with its ground state, 2 runs (16 atoms, 6 k-points, spin-polarised): 7.1 to 13 min each on 16 vCPUs.", "VASP, RPA@r²SCAN total energy at reduced cutoffs with its ground state, 3 runs (16 atoms, 380 eV cutoff, bands to 220 eV, 150 eV response cutoff, spin-polarised): from 11 min (4 k-points) to 7.7 h (32 k-points) on 32 vCPUs, summing to 9.6 h.", "Together these used 556 vCPU-hours."]}}